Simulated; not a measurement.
{"formula": "In4IBr3", "space_group": "Cmmm", "property": "relaxed structure and formation energy", "method": {"name": "r²SCAN+rVV10", "program": "our DFT code"}, "notes": ["A learned potential took the relaxation's first steps, and DFT finished it. No distortion of lower symmetry was looked for, except any that an order of spins or orbitals brings, so the crystal may be unstable against one.", "The values with spin–orbit coupling rest on a further run, with no atom moved. All the others leave it out. In our tests on six compounds, our DFT code and VASP differed by 0.01 eV per atom on average in the coupling's effect on the formation energy.", "The hull is built from a list of measured and predicted phases of these elements, in the same method. Most of those were relaxed by a learned potential and then loosely by DFT, which in a few left the potential's cell as it was.", "A label such as In1 counts that element's sites, in the structure's order.", "The formation energy is relative to fcc In, solid I₂ and solid Br₂.", "Our list of phases has no other structure of this formula, so none was compared."], "caution": "Some of these results are doubtful; see the notes after them.", "structure": {"cell": {"a": 9.317, "b": 13.277, "c": 4.724}, "sites": [["In", "4g", 0.2374, 0, 0], ["In", "4j", 0, 0.244, 0.5], ["I", "2c", 0.5, 0, 0.5], ["Br", "2d", 0, 0, 0.5], ["Br", "4e", 0.25, 0.25, 0]], "relaxed_in": "r²SCAN+rVV10", "before_relaxation": {"source": "a calculated one from the Alexandria database", "space_group": "Cmmm", "cell": {"a": 9.582, "b": 13.545, "c": 4.783}, "sites": [["In", "4g", 0.2391, 0, 0], ["In", "4j", 0, 0.2447, 0.5], ["I", "2c", 0.5, 0, 0.5], ["Br", "2d", 0, 0, 0.5], ["Br", "4e", 0.25, 0.25, 0]]}}, "values": {"formation_energy_eV_per_atom": -0.609, "energy_above_hull_meV_per_atom": 77, "cohesive_energy_eV_per_atom": 2.67, "band_gap_eV": 1.0, "gap_is_direct": true, "least_direct_gap_eV": 1.0, "density_g_per_cm3": 4.69, "volume_Å3_per_atom": 36.52, "magnetic_order": "none", "formation_energy_with_spin_orbit_eV_per_atom": -0.598, "band_gap_with_spin_orbit_eV": 0.95, "least_direct_gap_with_spin_orbit_eV": 0.95, "dimensions_of_bonding": 3, "is_polar": false, "nearest_neighbours_Å": {"In–Br": 3.24, "In–I": 3.4}, "neighbours": {"In1": "4 Br (2 at 3.24 and 2 at 3.32 Å) and 2 I at 3.40 Å [InBr₄I₂ octahedron]", "In2": "5 Br (1 at 3.24 and 4 at 3.32 Å) and 1 I at 3.40 Å [InBr₅I octahedron]", "I": "6 In at 3.40 Å", "Br1": "6 In at 3.24 Å", "Br2": "6 In at 3.32 Å"}, "lowest_mixture_of_other_formulas": [{"formula": "InBr", "space_group": "Cmcm", "share_of_atoms": 0.75, "formation_energy_eV_per_atom": -0.741, "structure_is_from": "the Materials Project"}, {"formula": "InI", "space_group": "Cmcm", "share_of_atoms": 0.25, "formation_energy_eV_per_atom": -0.522, "structure_is_from": "the Materials Project"}], "energy_above_that_mixture_meV_per_atom": 77}, "notes_on_the_results": {"notes": ["Through its 2 I and 4 Br, In1 shares edges with 12 In, and corners with 6 In (In–Br/I–In 180°). Through its 1 I and 5 Br, In2 shares edges with 12 In, and corners with 6 In (In–Br/I–In 180°).", "The relaxed crystal is itself among the listed phases, one from Alexandria.", "No moments survive from a start with parallel spins.", "The band gap is direct, at Γ.", "At its size, the gap in r²SCAN+rVV10 is typically 20 to 40% too narrow, by our tests, and can be under half the real one."], "on_the_method": {"known_error": "On compounds with a large volume per atom in our tests, it missed measured formation enthalpies by 0.06 eV per atom and volumes by 1.7% on average. Its competing phases and elements may have used any of our builds. Put on one zero, their energies agreed within 0.13 meV per atom in nine of ten, but about one magnetic run in fifty ended in another state."}}, "run_times": {"relaxation_and_ground_state": ["The learned potential PET-MAD, first guess at the structure, which DFT may not use (8 atoms): 10 s on 4 vCPUs (AMD EPYC).", "Our DFT code, r²SCAN+rVV10 single point, 2 runs (8 atoms): 4 s (24 k-points) and 15 s (32 k-points, spin-polarised) on 4 vCPUs (Intel Xeon).", "Our DFT code, r²SCAN+rVV10 relaxation (8 atoms, 32 k-points, 7 steps): 17 s on 4 vCPUs (Intel Xeon).", "Our DFT code, r²SCAN+rVV10 relaxation (8 atoms, 120 k-points, 4 steps): 11 s on 16 vCPUs (Intel Xeon).", "Our DFT code, r²SCAN+rVV10 single point with band energies (8 atoms, 32 k-points, bands at 79 k-points): 9 s on 16 vCPUs (Intel Xeon).", "Our DFT code, r²SCAN+rVV10 single point with band energies (8 atoms, 32 k-points, bands at 27 k-points): 9 s on 4 vCPUs (Intel Xeon).", "Our DFT code, r²SCAN+rVV10+SOC single point with band energies (8 atoms, 24 k-points, bands at 10 k-points): 7 s on 16 vCPUs (Intel Xeon).", "Together these used 11 vCPU-minutes."]}}